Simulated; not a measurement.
{"film": "amorphous In–Ga–Zn oxide (In:Ga:Zn = 2:1:2)", "defect": "one H in an oxygen vacancy", "method": "Plane-wave PAW DFT in VASP 6.6.1, with the potentials In_d, Ga_d_GW, Zn, O and H, at 450 eV, in a periodic amorphous cell of about 72 metal atoms, made self-consistent at the one k-point (¼, ¼, ¼). Each run begins with a rough one in PBEsol, which in a charged cell gives a BRMIX warning, as it starts from neutral atoms. Every run is a single point at a structure that r²SCAN relaxed in our DFT code, in a cell that a learned potential had quenched. A defect's structure is a minimum from a search about one site. It needn't be the lowest there, nor its charge the stable one. The cell has one defect for about 100 O, and a uniform background cancels any charge. Its O are matched to the perfect film's by the least movement, which also names any vacant site, and a distance from the defect is from the nearest of that site and its H. r²SCAN and LAK are meta-GGAs, and HSE06 is a screened hybrid. A shift is a core electron's binding energy, as XPS sees it, less its element's mean in the perfect cell. An initial-state shift has no hole, and is that of the depth of r²SCAN's 1s level, for the metals too. A shift with the hole comes from the cost in total energy of taking an electron from one atom's O 1s, In 3d, Ga 2p or Zn 2p shell and out of the cell, while the valence electrons relax, without spin, and the atoms and the other core electrons are held. That cost less the 1s level's depth is set against its mean over eight O, or two atoms of that metal, drawn at random from the perfect cell, and the difference is added to the initial-state shift. A defect's cell is aligned with the perfect one on the levels of the half of the atoms that lie furthest from the defect. The atoms described are any hydroxyl's O, the nearest metal to any H on metal and, where electrons are trapped, the nearby metal or pair of metals whose spheres gain most s electrons in r²SCAN. Beside an H, those must also match the metals that hold the electrons in our DFT code. If that leaves no O or no metal, the most changed one is added, which is that within 4 Å whose 1s level the defect moves most, up or down. In, Ga and Zn count as bonded to O within 2.65, 2.35 and 2.5 Å, and to H within 2.45, 2.2 and 2.25, and H to O within 1.3.", "film's_making": "The film is modelled by 7 cubic, periodic and stoichiometric cells of 161 atoms, with no surface and no hydrogen of their own. A learned potential cooled each from a melt, at 10 K/ps from 1,900 to 700 K, at no pressure. 1 more of this film's cells was dropped for beginning to crystallise. r²SCAN relaxed the cells to zero pressure, though a cube keeps a shear stress of about 1 GPa, and aged them: it put a vacancy (neutral, and +2) or a proton at each O, or a hydride beside each metal atom, relaxed, undid that and relaxed again, and kept any form that was over 0.04 eV lower with no O–O or metal–metal bond. A wider search can still find lower ones. A sputtered or ALD film isn't made so, and its structure may differ.", "known_errors": "An initial-state shift can have the wrong sign beside a defect: in our first 450 or so defects, r²SCAN's hole added 0.4 to 1.0 eV at a hydroxyl, and took 0.3 to 1.0 eV from a metal with trapped electrons, 0.2 ± 0.1 from a hydride's metal and 0.1 ± 0.2 from an O beside a vacancy. Beside a charged defect that was alone, with no free carriers, the shifts would be roughly 0.2 eV higher for each positive charge and lower for each negative one, which can be 100% of them, and that isn't added. The few drawn atoms leave the zero of the shifts with a hole unsure by about 0.04 eV, or 8% of a shift of 0.5 eV. In five defects' cells, a cutoff of 600 eV or four k-points moved r²SCAN's shifts by at most 0.01 eV, or 2% of their mean size. Between gases, such shifts were within about 5% of those of PySCF with all electrons, though each metal had only two or three gases. No larger cell was tried, and no second code has repeated a film.", "lab_check": "Against hydroxyls' measured O 1s shifts in eight crystalline hydroxides and oxyhydroxides, r²SCAN's were 14% (0.16 eV) off on average, mostly too small, which passes our bar of 25%. LAK's and HSE06's were 12% off. In amorphous InGaZnO₄, ZnGa₂O₄ and ZnAl₂O₄, seven separations of O 1s from a metal's line, less the same in that metal's own oxide, were 92% (0.23 eV) off in r²SCAN, which misses that bar, though the sources themselves scatter by 0.1 to 0.3 eV. The shifts of metal–metal bonds in GaSe and InSe had the right sign and were 33% too small, but are too few for a test. No shift at a vacancy or a hydride was checked.", "series": "XPS shifts: single H atoms in oxygen vacancies in amorphous In–Ga–Zn oxide (In:Ga:Zn = 2:1:2)", "cell": {"name": "cell 3, site 115, from a later search", "atoms_with_no_defect": "In28 Ga14 Zn28 O91", "side_Å": 12.62, "film's_density_g/cm³": 6.03}, "charge": "−1", "hydrogen_is": "H on metal", "metals_about_the_vacant_site_in_the_perfect_film": "In3Ga", "atoms_within_4_Å_of_the_defect_or_described_below,_by_their_numbers_in_this_cell,_xyz_in_Å": "the vacant site: -0.46 0.54 -0.38; H 160: 0.00 0.00 0.00; Ga 38: -0.03 1.58 -1.83; In 2: 1.06 0.27 1.58; In 17: -0.52 -1.85 -0.03; In 12: -2.46 1.27 -0.91; O 119: 1.23 -1.83 1.22; O 137: 1.79 1.27 -1.59; O 78: 1.12 2.38 1.00; O 138: -2.33 -1.31 0.87; O 116: -2.46 -0.76 -1.93; O 112: -0.84 0.69 2.67; O 101: 0.56 -2.22 -1.82; O 142: -0.17 0.56 -3.49; O 118: -1.86 3.22 0.46; Ga 28: 2.54 2.17 -0.19; O 147: 3.24 0.66 0.74; O 111: -0.06 3.53 -2.14; In 18: -2.83 -0.14 2.47; In 27: -1.47 2.78 2.50; O 149: -2.96 1.93 -2.99; Zn 45: -0.55 4.42 -0.42; In 16: -2.22 0.09 -3.83; O 76: 1.82 0.00 3.53; O 105: -0.88 -3.87 0.32", "about_this_form": ["In r²SCAN this form's highest filled level lies over the conduction edge or within 0.3 eV of it, so in a larger cell the band may take its electrons.", "Its H is bonded as at charge +1, and metals nearby trap the two further electrons. Except in Ga-rich films with no In, such forms nearly always lie over their site's form at +1 in HSE06, even with the Fermi level at the conduction edge."], "atoms": [{"line": "O 1s of atom 149", "is": "the most changed O within 4 Å", "neighbours_(and_how_many_O_each_metal_has)": "In at 2.02 Å (5 O), In at 2.16 Å (5 O), In at 2.24 Å (4 O)", "from_the_defect_Å": 3.88, "in_the_perfect_film": "In at 2.08 Å (5 O), Ga at 2.11 Å (5 O), In at 2.18 Å (5 O), In at 2.25 Å (6 O)", "moved_from_there_Å": 1.18, "initial-state_shift_in_r²SCAN_eV": -0.53, "of_which_the_change_from_the_perfect_film_eV": -0.53, "shift_with_the_hole_eV": {"r²SCAN": -0.84, "LAK": -0.85, "HSE06": -0.86}}, {"line": "In 3d of atom 2", "is": "the nearest metal to an H on metal", "neighbours": "O at 2.11, 2.14, 2.20, 2.23 and 2.37 Å; H at 1.92 Å; nearest metal Zn at 2.96 Å", "from_the_defect_Å": 1.92, "in_the_perfect_film": "O at 2.09, 2.17, 2.20, 2.22, 2.28 and 2.40 Å; nearest metal Ga at 3.00 Å", "moved_from_there_Å": 0.26, "initial-state_shift_in_r²SCAN_eV": -0.21, "of_which_the_change_from_the_perfect_film_eV": -0.14, "shift_with_the_hole_eV": {"r²SCAN": -0.39, "LAK": -0.42, "HSE06": -0.41}}, {"line": "In 3d of atom 12", "is": "a metal with a share of the trapped electrons", "neighbours": "O at 2.10, 2.24, 2.28 and 2.46 Å; nearest metal Ga at 2.62 Å", "from_the_defect_Å": 2.2, "in_the_perfect_film": "O at 2.07, 2.15, 2.23, 2.25, 2.35 and 2.49 Å; nearest metal Ga at 3.12 Å", "moved_from_there_Å": 0.7, "s_electrons_gained_in_r²SCAN": 0.18, "initial-state_shift_in_r²SCAN_eV": 0.15, "of_which_the_change_from_the_perfect_film_eV": -0.2, "shift_with_the_hole_eV": {"r²SCAN": -0.4, "LAK": -0.42, "HSE06": -0.43}}, {"line": "Ga 2p of atom 38", "is": "a metal with a share of the trapped electrons", "neighbours": "O at 1.86, 1.95 and 1.98 Å; nearest metal In at 2.62 Å", "from_the_defect_Å": 1.84, "in_the_perfect_film": "O at 1.88, 1.89, 1.90, 1.95 and 2.11 Å; nearest metal Zn at 3.05 Å", "moved_from_there_Å": 0.19, "s_electrons_gained_in_r²SCAN": 0.15, "initial-state_shift_in_r²SCAN_eV": 0.34, "of_which_the_change_from_the_perfect_film_eV": 0.22, "shift_with_the_hole_eV": {"r²SCAN": -0.32, "LAK": -0.35, "HSE06": -0.33}}], "other_atoms_within_4_Å": {"columns": "the atom (and its neighbours), its distance from the defect in Å, its initial-state shift in r²SCAN, and the change in that from the perfect film, in eV", "rows": ["In 17 (4 O and 1 H, was 6 O) 1.92 -0.39 0.12", "O 119 (In2Zn) 2.52 -0.94 -0.30", "O 137 (Ga2Zn) 2.66 0.34 0.44", "O 78 (In2Ga, was In2GaZn) 2.79 -0.33 -0.33", "O 138 (In2Zn, was In3Zn) 2.81 -0.41 -0.33", "O 116 (In3) 2.85 -0.82 -0.07", "O 112 (In3Zn) 2.88 -0.11 -0.23", "O 101 (In3) 2.92 -0.11 0.05", "O 142 (In3Ga) 3.12 0.30 0.03", "O 118 (In2Zn2) 3.14 -0.12 -0.40", "Ga 28 (4 O) 3.34 0.16 0.09", "O 147 (In2GaZn) 3.39 0.63 0.18", "O 111 (In2GaZn) 3.50 0.44 0.07", "In 18 (5 O) 3.76 -0.28 -0.28", "In 27 (6 O) 3.78 -0.01 -0.08", "Zn 45 (4 O) 3.88 0.24 -0.10", "In 16 (5 O) 3.91 -0.31 -0.29", "O 76 (InZn3) 3.97 0.00 0.01", "O 105 (In2Ga) 3.98 -0.36 0.15"]}, "initial-state_shifts_in_r²SCAN_of_the_cell's_90_O": {"mean_change_from_the_perfect_film_of_the_14_within_4_Å_eV": -0.09, "greatest_eV": {"here": 0.64, "at_the_same_sites_in_the_perfect_film": 0.59}, "number_over_+0.8_eV": {"here": 0, "at_the_same_sites_in_the_perfect_film": 0}}, "rough_addition_to_the_shifts_beside_the_defect_if_it_were_alone,_with_no_background_or_free_carriers,_as_a_point_charge_in_the_film's_calculated_static_permittivity_eV": -0.2, "mean_seconds_for_one_hole_on_16_vCPUs,_with_the_last_two_starting_from_r²SCAN's_orbitals": {"the start in PBEsol": 234, "r²SCAN": 360, "LAK": 485, "HSE06": 2472}, "run_times": ["r²SCAN ground state, with core levels and field gradients, in VASP, 2 runs (161 atoms): 564 to 785 s each on 16 vCPUs (AMD EPYC).", "single points with a core hole in r²SCAN, then LAK, then HSE06, in VASP, 4 runs (161 atoms): 3,335 to 3,677 s each on 16 vCPUs (AMD EPYC, Intel Xeon).", "LAK ground state, with core levels and field gradients, in VASP (161 atoms): 845 s on 16 vCPUs (AMD EPYC).", "HSE06 ground state, with core levels and field gradients, in VASP (161 atoms): 2,849 s on 16 vCPUs (Intel Xeon)."]}